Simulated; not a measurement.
{"formula": "ScMgGe", "space_group": "P-62m", "property": "magnetic ground state among collinear orders", "method": {"name": "r²SCAN", "program": "dft", "known_error": "On metals with no moment on V to Ni or in an f shell in our tests, it told rightly whether a magnet has a net moment or is an antiferromagnet in 4 of 7, gave moments to 7 of 18 that have no magnetic order, and made weak magnets' moments several times too large. Its competing phases and elements may have used any of our builds. Put on one zero, their energies agreed within 0.13 meV per atom in nine of ten, but about one magnetic run in fifty ended in another state."}, "notes": ["The moments are spins alone, and a site's is that within a sphere whose radius is about 0.4 of its atom's shortest bond.", "The polarisation is averaged over about 0.1 eV.", "r²SCAN can give a metal moments that are too large, or that the real one lacks, and can choose the wrong order."], "caution": "Some of these results are doubtful; see the notes after them.", "structure": {"cell": {"a": 7.101, "c": 4.043}, "sites": [["Sc", "3f", 0.4034, 0, 0], ["Mg", "3g", 0.7452, 0, 0.5], ["Ge", "1a", 0, 0, 0], ["Ge", "2d", "1/3", "2/3", 0.5]], "relaxed_in": "r²SCAN", "starting_structure": "a calculated one from the Alexandria database"}, "values": {"magnetic_order": "ferromagnetic", "kind_of_order_is_decided_in_this_method": true, "net_moment_μB_per_formula_unit": 0.95, "magnetisation_T": 0.19, "site_moments_μB": {"Sc": 0.44, "Mg": 0.06}, "spin_polarisation_at_fermi_level_percent": 41, "list_of_orders": [{"order": "parallel spins", "energy_meV_per_magnetic_atom": 0}, {"order": "spins opposed in none of the Sc–Sc pairs at 3.74 Å, half at 4.04 Å and none at 7.10 Å", "energy_meV_per_magnetic_atom": 14.4}, {"order": "spins opposed in none of the Sc–Sc pairs at 3.74 Å, all at 4.04 Å and none at 7.10 Å (0.2 μB on Sc)", "energy_meV_per_magnetic_atom": 35}, {"order": "spins opposed in half of the Sc–Sc pairs at 3.74 Å, none at 4.04 Å and 2/3 at 7.10 Å (0.2 μB on only 2/3 of the Sc)", "energy_meV_per_magnetic_atom": 42}]}, "ground_state": {"method": "r²SCAN", "program": "dft", "energy_above_hull_meV_per_atom": 62}, "notes_on_the_results": {"notes": ["By their coarse meshes of k-points, the list's energies can be several meV off.", "This is the lowest state found from 11 collinear starts. The list's distances and energies, per Sc, are from rougher runs with fewer k-points, on the structure relaxed from parallel spins. With the two compared states relaxed and with the full k-points, the best other state of short period (spins opposed in none of the pairs at 3.74 Å, all at 4.04 Å and none at 7.10 Å) lies 35 meV per Sc higher. An order that turns over less often, as with two layers up and two down, or unevenly, as with one spin in four, lies closer to parallel spins, at +13.2 meV per Sc with the full k-points, but isn't counted as the best other state. The list leaves out further states, from +44 up.", "It isn't a half-metal: the minority spin has a gap of 0.09 eV, but the Fermi level lies 0.21 eV above it."]}}